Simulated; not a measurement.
{"formula": "NiCo2Se4", "space_group": "Fd-3m", "property": "Bader charges", "method": {"name": "r²SCAN, with Bader's analysis of the density", "program": "our DFT code", "known_error": "In our tests on over 100 crystals, our DFT code's and VASP's mean charges of an element differed by 0.01 e in the median, and by about 0.3 e at most, in perchlorates, where our DFT code's match a calculation with all the electrons."}, "notes": ["A Bader charge is not an oxidation state: in a salt it's usually smaller, and in an alloy it also counts how the atoms share the space.", "Our own script averages the atoms' charges, and gives any maximum of the density on a bond between two like atoms of a non-metal or metalloid to those atoms.", "Electrons between the atoms, as in an electride, count as an atom's unless the density has a maximum there."], "caution": "The crystal's structure or ground state is in some doubt; see the notes after the results.", "values": {"mean_charges_e": {"Ni": 0.36, "Co": 0.54, "Se": -0.36}, "mean_basin_volumes_Å3": {"Ni": 13.9, "Co": 10.2, "Se": 21.1}}, "structure": {"origin_choice": 2, "cell": {"a": 9.825}, "sites": [["Ni", "8a", 0.125, 0.125, 0.125], ["Co", "16d", 0.5, 0.5, 0.5], ["Se", "32e", 0.2589, 0.2589, 0.2589]], "relaxed_in": "r²SCAN", "starting_structure": "a calculated one from the Alexandria database"}, "ground_state": {"method": "r²SCAN", "program": "our DFT code", "energy_above_hull_meV_per_atom": 0, "magnetic_order": "none"}, "notes_on_the_results": {"notes": ["The remaining notes are on the crystal's structure and ground state.", "Learned potentials relaxed some other structures of this formula and put them higher, and DFT didn't calculate them, so one may still be lower."]}, "run_times": {"this_property": ["Our DFT code, r²SCAN single point with Bader charges (14 atoms, 7×7×7 k-mesh): 49 s on 4 vCPUs (Intel Xeon)."]}}